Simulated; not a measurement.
{"formula": "AlGePo", "space_group": "R-3m", "property": "Bader charges", "method": {"name": "r²SCAN+rVV10, with Bader's analysis of the density", "program": "our DFT code", "known_error": "In our tests on over 100 crystals, our DFT code's and VASP's mean charges of an element differed by 0.01 e in the median, and by about 0.3 e at most, in perchlorates, where our DFT code's match a calculation with all the electrons."}, "notes": ["A Bader charge is not an oxidation state: in a salt it's usually smaller, and in an alloy it also counts how the atoms share the space.", "Our own script averages the atoms' charges, and gives any maximum of the density on a bond between two like atoms of a non-metal or metalloid to those atoms.", "The values leave out spin–orbit coupling.", "The remaining notes are on the crystal's structure and ground state.", "Nearly all the compounds of Po from which the hull is built are copies of like elements' compounds, so a missing competing phase is likelier than usual.", "Without spin–orbit coupling, the gap in r²SCAN+rVV10 of a compound of Pb, Bi or Po can be far wider than the real one, as it is in PbTe and Bi₂Te₃.", "With spin–orbit coupling a gap in r²SCAN+rVV10 is usually too narrow, so it needn't be nearer the real one than the gap without."], "structure": {"cell": {"a": 4.13, "c": 36.043}, "sites": [["Al", "6c", 0, 0, 0.2458], ["Ge", "6c", 0, 0, 0.1777], ["Po", "6c", 0, 0, 0.3831]], "relaxed_in": "r²SCAN+rVV10", "starting_structure": "a calculated one, made by putting other elements into a structure from the Materials Project or the Crystallography Open Database, with its cell estimated from like compounds, by learned potentials and a fit to DFT's volumes"}, "values": {"mean_charges_e": {"Al": 1.77, "Ge": -0.54, "Po": -1.23}, "mean_basin_volumes_Å3": {"Al": 10.6, "Ge": 28.8, "Po": 49.4}}, "ground_state": {"method": "r²SCAN+rVV10", "program": "our DFT code", "energy_above_hull_meV_per_atom": 0, "magnetic_order": "none"}, "run_times": {"this_property": ["Our DFT code, r²SCAN+rVV10 single point with Bader charges (6 atoms, 256 k-points): 16 s on 4 vCPUs (Intel Xeon)."]}}